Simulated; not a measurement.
{"formula": "C8H16CaO9P2", "space_group": "C2/c", "property": "effective masses", "method": {"name": "r²SCAN+rVV10 without spin–orbit coupling or phonons, as the bare bands' conductivity masses, averaged over each edge's carriers at 300 K", "program": "The DFT code and BoltzTraP2 26.3.1", "known_error": "We have no test on bands as narrow as its holes', whose masses depend strongly on the functional, and whose real carriers often hop as small polarons, while in our tests the electrons' masses of 12 semiconductors were 8% off HSE06's."}, "notes": ["A carrier's mass is the harmonic mean over directions.", "The distance to the next band is the least at one k-point, among the states within 0.1 eV of the edge.", "A density-of-states mass gives the effective density of states at 300 K, and can lie under the conductivity mass where a band isn't parabolic.", "Values are capped at 50 mₑ. A heavier mass is only rough, and the interpolation's noise can make it far too light.", "Coordinates of k are in the reciprocal axes of the conventional cell.", "The remaining notes are on the crystal's structure and ground state.", "The gap in r²SCAN+rVV10 is typically 20 to 30% too narrow, by our tests."], "values": {"electron_mass_mₑ": 2.0, "electron_masses_by_direction_mₑ": {"along c": 1.0, "along b": 1.9, "normal to the bc plane": "over 50"}, "electron_density_of_states_mass_mₑ": 3.0, "effective_density_of_conduction_states_at_300_K_per_cm3": 1.3e+20, "conduction_bottom_at": "zone-boundary point k = (1, 0, 0)", "distance_to_the_next_conduction_band_eV": 0.16, "hole_mass_mₑ": 12, "hole_masses_by_direction_mₑ": {"at 13° from c": 6.6, "along b": 16, "at 13° from the normal to the bc plane": 27}, "hole_density_of_states_mass_mₑ": 7.3, "effective_density_of_valence_states_at_300_K_per_cm3": 5e+20, "valence_top_at": "Γ", "distance_to_the_next_valence_band_eV": 0.0}, "structure": {"cell": {"a": 22.361, "b": 7.03, "c": 9.056, "beta": 104.18}, "sites": [["Ca", "4e", 0, 0.2193, 0.25], ["H", "8f", 0.0118, 0.2065, 0.6765], ["H", "8f", 0.0716, 0.0248, 0.576], ["H", "8f", 0.0882, 0.1902, 0.0616], ["H", "8f", 0.0875, 0.4494, 0.8701], ["H", "8f", 0.1601, 0.2165, 0.7618], ["H", "8f", 0.182, -0.0002, 0.5611], ["H", "8f", 0.1883, 0.4523, 0.7767], ["H", "8f", 0.2516, 0.073, 0.8942], ["C", "8f", 0.1684, 0.3401, 0.6959], ["C", "8f", 0.2106, 0.2918, 0.5956], ["C", "8f", 0.2116, 0.1102, 0.5339], ["C", "8f", 0.2494, 0.4306, 0.56], ["P", "8f", 0.093, 0.4216, 0.5938], ["O", "4e", 0, 0.8763, 0.25], ["O", "8f", 0.0574, 0.2596, 0.5021], ["O", "8f", 0.0619, 0.4925, 0.2099], ["O", "8f", 0.0767, 0.0972, 0.1293], ["O", "8f", 0.1038, 0.4152, 0.9834]], "relaxed_in": "r²SCAN+rVV10", "starting_structure": "a measured one from the Crystallography Open Database"}, "ground_state": {"method": "r²SCAN+rVV10", "program": "dft", "energy_above_hull_meV_per_atom": 79, "magnetic_order": "none"}, "notes_on_the_results": {"notes": ["The conduction band comes within 0.02 eV of its bottom at Γ too.", "Electrons, whose edge lies at the zone-boundary point k = (1, 0, 0): 1.01 mₑ along c, 1.92 along b and 8800 normal to the bc plane, with a harmonic mean of 1.99. Their band comes within 0.02 eV of that edge at Γ, where the gap counts as direct. Their density-of-states mass, with all bands and valleys, is 3.01 mₑ. At the edge's own wavevector, the next band lies 0.25 eV higher. Among the states within 0.1 eV of the edge, that vertical distance falls to about 0.16 eV."]}, "run_times": {"this_property": ["r²SCAN+rVV10 single point with band energies, 5 runs (72 atoms, 16 k-points): from 20 s (bands at 31 k-points) to 96 s (bands at 320 k-points) on 16 vCPUs (AMD EPYC), summing to 5.4 min.", "BoltzTraP2, band interpolation and Boltzmann transport (72 atoms, 7 bands, 382 irreducible k-points): 4 s on 4 vCPUs (AMD EPYC).", "Together these used 87 vCPU-minutes."]}}